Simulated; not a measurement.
{"formula": "Ta2NiSe6", "space_group": "C2/m", "property": "orbital make-up of the electronic states", "method": {"name": "r²SCAN+rVV10, with Löwdin's projections of the states", "program": "our DFT code", "known_error": "In our tests on 61 crystals, our DFT code and VASP agreed within 0.05 eV on a centre and 1 point on a share nine times in ten, but another choice of orbitals often changes a share by 10 to 60% of itself, and typically moves a centre by 0.1 eV, or by 0.3 for an early metal's d and 0.7 for a metal's p."}, "notes": ["Our DFT code projects the states on free atoms' orbitals, made orthogonal by Löwdin's method, and our own script averages over energy, so counts and shares are approximate.", "A shell's centre is the mean energy of the middle 80% of its filled states, over all its element's atoms, and its marks are the means around their 10% and 90% points. Its count includes its share of the bonds, so a formally empty shell has one too.", "Energies are from the Fermi level, and states are counted down to −12 eV, or −17 for Ta 5d and Se 4p. A shell may have gaps between its marks, so its centre is a mean and needn't be a level. Weight in a distant band can pull a mark far out, and the centre too.", "Densities of states are of both spins, and are converged to about 5%, except beside narrow peaks and in dips. Those at the Fermi level are averaged over about 0.1 eV, so beside a steep edge they take in its tail.", "The rest of the states lies in shells that aren't named, such as most elements' outer s, or in no orbital, as between the atoms. Most metals' empty p shells aren't projected on, so their neighbours' counts and shares take in part of that weight.", "These states are calculated without spin–orbit coupling, which would split Se 4p and Ta 5d."], "structure": {"cell": {"a": 12.641, "b": 3.394, "c": 10.414, "beta": 118.27}, "sites": [["Ni", "2a", 0, 0, 0], ["Ta", "4i", 0.3218, 0, 0.7128], ["Se", "4i", 0.0037, 0, 0.2255], ["Se", "4i", 0.2077, 0, 0.1184], ["Se", "4i", 0.3411, 0, 0.4621]], "relaxed_in": "r²SCAN+rVV10", "starting_structure": "a calculated one from the Alexandria database"}, "values": {"filled_shells": {"Ni 3d": {"electrons_per_atom": 8.8, "centre_eV": -1.92, "lower_mark_eV": -3.9, "upper_mark_eV": -0.9}, "Ta 5d": {"electrons_per_atom": 3.8, "centre_eV": null, "lower_mark_eV": null, "upper_mark_eV": -1.1}, "Se 4p": {"electrons_per_atom": 4.4, "centre_eV": -3.35, "lower_mark_eV": -5.6, "upper_mark_eV": -1.1}}, "states_at_the_fermi_level_per_eV_per_atom": 0.18, "mean_states_per_eV_per_atom_in_ranges_from_the_fermi_level": {"−1.5 to 0 eV": 0.71, "−0.3 to 0 eV": 0.14, "0 to 0.3 eV": 0.15, "0 to 1.5 eV": 0.35}, "shares_at_the_fermi_level_percent": {"Ta 5d": 59, "Se 4p": 22, "Ni 3d": 9, "the rest": 11}, "states_at_the_fermi_level_per_eV_per_atom_of_its_element": {"Ni 3d": 0.14, "Ta 5d": 0.47, "Se 4p": 0.059}}, "ground_state": {"method": "r²SCAN+rVV10", "program": "our DFT code", "energy_above_hull_meV_per_atom": 10, "magnetic_order": "none"}, "notes_on_the_results": {"notes": ["Part of Ta 5d lies far down, among the s bands, which pull its lower mark down to −9.7 eV, and can pull its centre too, which comes out at −3.46 eV, so neither is given as a value.", "Within 1.5 eV of the Fermi level the density of states, per eV and atom and averaged over about 0.1 eV, is highest (1.51) at −1.20 eV. It stays above half of that from −2.28 to −0.98 eV, which reaches beyond those 1.5 eV. Within 1.5 eV of the Fermi level it is lowest (0.12) at −0.20 eV."]}, "run_times": {"this_property": ["Our DFT code, r²SCAN+rVV10 single point with density of states (9 atoms, 11×11×11 k-mesh, 20×20×20 k-mesh for the density of states): 2.4 min on 16 vCPUs (AMD EPYC)."]}}